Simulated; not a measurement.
{"material": "amorphous Ti₀.₈Nb₀.₂O₂.₁ on GaN", "family": "amorphous insulators on GaN and silicon carbide", "design": {"channel": "GaN", "host": "Ti", "guest": "Nb", "share": 0.2, "nitrogen": 0}, "what": "one periodic stack of amorphous Ti₀.₈Nb₀.₂O₂.₁ and GaN(0001), with two interfaces", "formula": "Ga120Nb6Ti24H18N120O72", "method": "Quenched from the melt with the learned potential PET-MAD, and partly relaxed in r²SCAN with the channel's inner planes held. The barriers use this stack's line-up, HSE06 edges for the channel, and dielectric-dependent PBE0 edges for the vibrating glass. The channel is two mirrored halves, whose backs are capped with hydrogen and face each other across a gap.", "check_against_measurements": {"summary": "Barriers for holes were compared with 18 photoemission values from three groups, mostly of simple oxides on GaN. A change of insulator within one group's values was 0.63 eV off, against 1.03 eV for predicting no change, but among the metal oxides alone it was hardly better than predicting no change. Barriers for electrons failed the same check (1.6 eV off, no better than no change), and oxynitrides, the interface's own dipole and the other properties are unchecked.", "properties": {"barrier for holes": {"bar": "missed, with an error in a change of 0.63 eV, where 0.5 was allowed and predicting no change gives 1.03", "least_change_taken_as_resolved": "0.65 eV"}}, "failed": {"barrier for electrons": "an error in a change of 1.63 eV, against a bar of 0.50 and 1.60 for predicting no change"}}, "known_limit": "Against 12 measured cases on GaN and SiC, ten of this method's conduction edges were within about 0.8 eV, as often high as low. MgO's was about 3 eV too low, and that of an oxide of Al and Ti 1.5 eV too high. So a change in the barrier for electrons between insulators was no better than predicting none.", "caveats": ["By our own rule, a cell is partly crystallised if its cations' strongest Bragg peak is over half a perfect crystal's. Glassy ones have 0.15 to 0.4 of it, and some lie between.", "The hybrid's gaps of these glasses can miss those of real films by about 2 eV either way. Silica's is 9.9 eV against a measured 8.9 (Afanas'ev and Stesmans, 2000), and MgO's barriers on GaN are 2.3 eV for holes and 0.1 for electrons, against a measured 1.2 and 2.8 (Supardan and colleagues, 2019)."], "against_photoemission": "This very pair wasn't compared. In the check's TiO₂ on GaN, the insulator's conduction edge over the channel's valence edge is 0.53 eV above one group's measured value, and the barrier for holes is 0.34 eV above one group's measured value. This design may miss by another amount.", "quench_ps": 13.8, "partly_crystallised": false, "strongest_bragg_peak_of_the_cations": 0.323, "barriers_ev": {"electrons": 0.695, "holes": 0.824}, "r2scan_gap_at_one_k_point_ev": 2.054, "largest_force_left_ev_angstrom": 0.076, "structure_from_learned_potential": {"lattice_angstrom": [[9.567, 5.524, 0.0], [-9.567, 5.524, 0.0], [0.0, 0.0, 43.943]], "sites_fractional": [["Ga", 0.9958, 0.4985, 0.6384], ["Ga", 0.1615, 0.8299, 0.6376], ["Ga", 0.9958, 0.997, 0.6364], ["Ga", 0.1644, 0.3289, 0.636], ["Ga", 0.3211, 0.659, 0.6399], ["Ga", 0.3329, 0.1655, 0.6366], ["Ga", 0.4959, 0.4988, 0.6373], ["Ga", 0.663, 0.8339, 0.6412], ["Ga", 0.4976, 0.0039, 0.6401], ["Ga", 0.6654, 0.337, 0.6359], ["Ga", 0.8279, 0.6676, 0.6387], ["Ga", 0.8293, 0.1636, 0.6374], ["N", 0.1605, 0.6633, 0.6228], ["N", 0.3297, 0.997, 0.6239], ["N", 0.1642, 0.1621, 0.6229], ["N", 0.33, 0.4992, 0.6235], ["N", 0.4932, 0.8316, 0.627], ["N", 0.4972, 0.3338, 0.6222], ["N", 0.6613, 0.6681, 0.624], ["N", 0.8278, 0.9965, 0.6233], ["N", 0.6651, 0.1683, 0.6234], ["N", 0.8325, 0.504, 0.6236], ["N", 0.9958, 0.8295, 0.6233], ["N", 0.9971, 0.3315, 0.6241], ["Ga", 0.1661, 0.6661, 0.5792], ["Ga", 0.3331, 0.9993, 0.5795], ["Ga", 0.1664, 0.1657, 0.5788], ["Ga", 0.3334, 0.5007, 0.5792], ["Ga", 0.4994, 0.8331, 0.5809], ["Ga", 0.4998, 0.3338, 0.5785], ["Ga", 0.6662, 0.6675, 0.5797], ["Ga", 0.8319, 0.9988, 0.5793], ["Ga", 0.6663, 0.1665, 0.5793], ["Ga", 0.8338, 0.5013, 0.5793], ["Ga", 0.9994, 0.8322, 0.5792], ["Ga", 0.9992, 0.3333, 0.5794], ["N", 0.0, 0.5, 0.5648], ["N", 0.1667, 0.8333, 0.5648], ["N", 0.0, 0.0, 0.5648], ["N", 0.1667, 0.3333, 0.5648], ["N", 0.3333, 0.6667, 0.5648], ["N", 0.3333, 0.1667, 0.5648], ["N", 0.5, 0.5, 0.5648], ["N", 0.6667, 0.8333, 0.5648], ["N", 0.5, 0.0, 0.5648], ["N", 0.6667, 0.3333, 0.5648], ["N", 0.8333, 0.6667, 0.5648], ["N", 0.8333, 0.1667, 0.5648], ["Ga", 0.0, 0.5, 0.5203], ["Ga", 0.1667, 0.8333, 0.5203], ["Ga", 0.0, 0.0, 0.5203], ["Ga", 0.1667, 0.3333, 0.5203], ["Ga", 0.3333, 0.6667, 0.5203], ["Ga", 0.3333, 0.1667, 0.5203], ["Ga", 0.5, 0.5, 0.5203], ["Ga", 0.6667, 0.8333, 0.5203], ["Ga", 0.5, 0.0, 0.5203], ["Ga", 0.6667, 0.3333, 0.5203], ["Ga", 0.8333, 0.6667, 0.5203], ["Ga", 0.8333, 0.1667, 0.5203], ["N", 0.1667, 0.6667, 0.5057], ["N", 0.3333, 1.0, 0.5057], ["N", 0.1667, 0.1667, 0.5057], ["N", 0.3333, 0.5, 0.5057], ["N", 0.5, 0.8333, 0.5057], ["N", 0.5, 0.3333, 0.5057], ["N", 0.6667, 0.6667, 0.5057], ["N", 0.8333, 1.0, 0.5057], ["N", 0.6667, 0.1667, 0.5057], ["N", 0.8333, 0.5, 0.5057], ["N", 0.0, 0.8333, 0.5057], ["N", 1.0, 0.3333, 0.5057], ["Ga", 0.1667, 0.6667, 0.4612], ["Ga", 0.3333, 1.0, 0.4612], ["Ga", 0.1667, 0.1667, 0.4612], ["Ga", 0.3333, 0.5, 0.4612], ["Ga", 0.5, 0.8333, 0.4612], ["Ga", 0.5, 0.3333, 0.4612], ["Ga", 0.6667, 0.6667, 0.4612], ["Ga", 0.8333, 1.0, 0.4612], ["Ga", 0.6667, 0.1667, 0.4612], ["Ga", 0.8333, 0.5, 0.4612], ["Ga", 0.0, 0.8333, 0.4612], ["Ga", 1.0, 0.3333, 0.4612], ["N", 0.0, 0.5, 0.4466], ["N", 0.1667, 0.8333, 0.4466], ["N", 0.0, 0.0, 0.4466], ["N", 0.1667, 0.3333, 0.4466], ["N", 0.3333, 0.6667, 0.4466], ["N", 0.3333, 0.1667, 0.4466], ["N", 0.5, 0.5, 0.4466], ["N", 0.6667, 0.8333, 0.4466], ["N", 0.5, 0.0, 0.4466], ["N", 0.6667, 0.3333, 0.4466], ["N", 0.8333, 0.6667, 0.4466], ["N", 0.8333, 0.1667, 0.4466], ["Ga", 0.0, 0.5, 0.4021], ["Ga", 0.1667, 0.8333, 0.4021], ["Ga", 0.0, 0.0, 0.4021], ["Ga", 0.1667, 0.3333, 0.4021], ["Ga", 0.3333, 0.6667, 0.4021], ["Ga", 0.3333, 0.1667, 0.4021], ["Ga", 0.5, 0.5, 0.4021], ["Ga", 0.6667, 0.8333, 0.4021], ["Ga", 0.5, 0.0, 0.4021], ["Ga", 0.6667, 0.3333, 0.4021], ["Ga", 0.8333, 0.6667, 0.4021], ["Ga", 0.8333, 0.1667, 0.4021], ["N", 0.1667, 0.6667, 0.3875], ["N", 0.3333, 1.0, 0.3875], ["N", 0.1667, 0.1667, 0.3875], ["N", 0.3333, 0.5, 0.3875], ["N", 0.5, 0.8333, 0.3875], ["N", 0.5, 0.3333, 0.3875], ["N", 0.6667, 0.6667, 0.3875], ["N", 0.8333, 1.0, 0.3875], ["N", 0.6667, 0.1667, 0.3875], ["N", 0.8333, 0.5, 0.3875], ["N", 0.0, 0.8333, 0.3875], ["N", 1.0, 0.3333, 0.3875], ["H", 0.3333, 1.0, 0.3643], ["H", 0.1667, 0.1667, 0.3643], ["H", 0.3333, 0.5, 0.3643], ["H", 0.5, 0.8333, 0.3643], ["H", 0.6667, 0.6667, 0.3643], ["H", 0.6667, 0.1667, 0.3643], ["H", 0.8333, 0.5, 0.3643], ["H", 0.0, 0.8333, 0.3643], ["H", 1.0, 0.3333, 0.3643], ["Ga", 0.005, 0.5006, 0.0013], ["Ga", 0.1706, 0.8373, 0.0019], ["Ga", 0.9958, 0.9999, 0.002], ["Ga", 0.1687, 0.3316, 0.0012], ["Ga", 0.3374, 0.664, 0.0024], ["Ga", 0.3429, 0.1694, 0.999], ["Ga", 0.5088, 0.5019, 0.9987], ["Ga", 0.6665, 0.8332, 0.9991], ["Ga", 0.4986, 0.9931, 0.9984], ["Ga", 0.6729, 0.3357, 0.999], ["Ga", 0.837, 0.6702, 0.9994], ["Ga", 0.8352, 0.1679, 0.9988], ["N", 0.1708, 0.6698, 0.0148], ["N", 0.3387, 0.0025, 0.0145], ["N", 0.1708, 0.164, 0.0137], ["N", 0.3384, 0.4955, 0.0149], ["N", 0.5016, 0.8317, 0.0158], ["N", 0.5072, 0.3356, 0.0144], ["N", 0.6716, 0.6702, 0.0143], ["N", 0.8301, 0.0009, 0.0149], ["N", 0.6656, 0.1632, 0.0129], ["N", 0.839, 0.5052, 0.0144], ["N", 0.002, 0.836, 0.0155], ["N", 0.0011, 0.3313, 0.0156], ["Ga", 0.1671, 0.6671, 0.0594], ["Ga", 0.3349, 0.001, 0.0589], ["Ga", 0.1678, 0.1663, 0.0587], ["Ga", 0.3347, 0.4992, 0.0592], ["Ga", 0.5009, 0.8339, 0.0593], ["Ga", 0.5013, 0.334, 0.0586], ["Ga", 0.6674, 0.6675, 0.0586], ["Ga", 0.8319, 0.0001, 0.0591], ["Ga", 0.6664, 0.1659, 0.058], ["Ga", 0.8338, 0.501, 0.0588], ["Ga", 0.9997, 0.8333, 0.0594], ["Ga", 0.9996, 0.3324, 0.0594], ["N", 0.0, 0.5, 0.0737], ["N", 0.1667, 0.8333, 0.0737], ["N", 0.0, 0.0, 0.0737], ["N", 0.1667, 0.3333, 0.0737], ["N", 0.3333, 0.6667, 0.0737], ["N", 0.3333, 0.1667, 0.0737], ["N", 0.5, 0.5, 0.0737], ["N", 0.6667, 0.8333, 0.0737], ["N", 0.5, 0.0, 0.0737], ["N", 0.6667, 0.3333, 0.0737], ["N", 0.8333, 0.6667, 0.0737], ["N", 0.8333, 0.1667, 0.0737], ["Ga", 0.0, 0.5, 0.1182], ["Ga", 0.1667, 0.8333, 0.1182], ["Ga", 0.0, 0.0, 0.1182], ["Ga", 0.1667, 0.3333, 0.1182], ["Ga", 0.3333, 0.6667, 0.1182], ["Ga", 0.3333, 0.1667, 0.1182], ["Ga", 0.5, 0.5, 0.1182], ["Ga", 0.6667, 0.8333, 0.1182], ["Ga", 0.5, 0.0, 0.1182], ["Ga", 0.6667, 0.3333, 0.1182], ["Ga", 0.8333, 0.6667, 0.1182], ["Ga", 0.8333, 0.1667, 0.1182], ["N", 0.1667, 0.6667, 0.1328], ["N", 0.3333, 1.0, 0.1328], ["N", 0.1667, 0.1667, 0.1328], ["N", 0.3333, 0.5, 0.1328], ["N", 0.5, 0.8333, 0.1328], ["N", 0.5, 0.3333, 0.1328], ["N", 0.6667, 0.6667, 0.1328], ["N", 0.8333, 1.0, 0.1328], ["N", 0.6667, 0.1667, 0.1328], ["N", 0.8333, 0.5, 0.1328], ["N", 0.0, 0.8333, 0.1328], ["N", 1.0, 0.3333, 0.1328], ["Ga", 0.1667, 0.6667, 0.1773], ["Ga", 0.3333, 1.0, 0.1773], ["Ga", 0.1667, 0.1667, 0.1773], ["Ga", 0.3333, 0.5, 0.1773], ["Ga", 0.5, 0.8333, 0.1773], ["Ga", 0.5, 0.3333, 0.1773], ["Ga", 0.6667, 0.6667, 0.1773], ["Ga", 0.8333, 1.0, 0.1773], ["Ga", 0.6667, 0.1667, 0.1773], ["Ga", 0.8333, 0.5, 0.1773], ["Ga", 0.0, 0.8333, 0.1773], ["Ga", 1.0, 0.3333, 0.1773], ["N", 0.0, 0.5, 0.1919], ["N", 0.1667, 0.8333, 0.1919], ["N", 0.0, 0.0, 0.1919], ["N", 0.1667, 0.3333, 0.1919], ["N", 0.3333, 0.6667, 0.1919], ["N", 0.3333, 0.1667, 0.1919], ["N", 0.5, 0.5, 0.1919], ["N", 0.6667, 0.8333, 0.1919], ["N", 0.5, 0.0, 0.1919], ["N", 0.6667, 0.3333, 0.1919], ["N", 0.8333, 0.6667, 0.1919], ["N", 0.8333, 0.1667, 0.1919], ["Ga", 0.0, 0.5, 0.2364], ["Ga", 0.1667, 0.8333, 0.2364], ["Ga", 0.0, 0.0, 0.2364], ["Ga", 0.1667, 0.3333, 0.2364], ["Ga", 0.3333, 0.6667, 0.2364], ["Ga", 0.3333, 0.1667, 0.2364], ["Ga", 0.5, 0.5, 0.2364], ["Ga", 0.6667, 0.8333, 0.2364], ["Ga", 0.5, 0.0, 0.2364], ["Ga", 0.6667, 0.3333, 0.2364], ["Ga", 0.8333, 0.6667, 0.2364], ["Ga", 0.8333, 0.1667, 0.2364], ["N", 0.1667, 0.6667, 0.251], ["N", 0.3333, 1.0, 0.251], ["N", 0.1667, 0.1667, 0.251], ["N", 0.3333, 0.5, 0.251], ["N", 0.5, 0.8333, 0.251], ["N", 0.5, 0.3333, 0.251], ["N", 0.6667, 0.6667, 0.251], ["N", 0.8333, 1.0, 0.251], ["N", 0.6667, 0.1667, 0.251], ["N", 0.8333, 0.5, 0.251], ["N", 0.0, 0.8333, 0.251], ["N", 1.0, 0.3333, 0.251], ["H", 0.3333, 1.0, 0.2742], ["H", 0.1667, 0.1667, 0.2742], ["H", 0.3333, 0.5, 0.2742], ["H", 0.5, 0.8333, 0.2742], ["H", 0.6667, 0.6667, 0.2742], ["H", 0.6667, 0.1667, 0.2742], ["H", 0.8333, 0.5, 0.2742], ["H", 0.0, 0.8333, 0.2742], ["H", 1.0, 0.3333, 0.2742], ["O", 0.2315, 0.7714, 0.8066], ["O", 0.1627, 0.3217, 0.959], ["Ti", 0.5497, 0.2223, 0.7012], ["Ti", 0.5336, 0.7853, 0.7197], ["O", 0.259, 0.2047, 0.8737], ["Ti", 0.1565, 0.1071, 0.8239], ["O", 0.5636, 0.51, 0.9589], ["O", 0.3292, 0.0183, 0.9019], ["O", 0.656, 0.371, 0.6775], ["O", 0.1003, 0.4454, 0.8549], ["O", 0.8075, 0.1298, 0.6784], ["O", 0.1626, 0.8715, 0.9604], ["O", 0.7437, 0.6935, 0.7906], ["O", 0.9348, 0.8224, 0.7352], ["Ti", 0.885, 0.4311, 0.7177], ["O", 0.6408, 0.6736, 0.7278], ["O", 0.9363, 0.4469, 0.6792], ["O", 0.9865, 0.128, 0.8959], ["O", 0.3644, 0.6909, 0.8495], ["O", 0.0419, 0.8183, 0.8992], ["Ti", 0.2329, 0.7398, 0.7055], ["Nb", 0.0211, 0.8692, 0.9391], ["O", 0.4678, 0.9347, 0.958], ["Ti", 0.0676, 0.1205, 0.7549], ["Ti", 0.3699, 0.5837, 0.8844], ["O", 0.4888, 0.3616, 0.9017], ["O", 0.8743, 0.716, 0.9579], ["O", 0.7924, 0.6705, 0.6806], ["Ti", 0.2177, 0.8919, 0.8697], ["O", 0.6169, 0.8154, 0.8314], ["Ti", 0.8582, 0.3469, 0.9343], ["O", 0.7378, 0.3522, 0.96], ["O", 0.2819, 0.6512, 0.9091], ["O", 0.941, 0.5237, 0.9138], ["O", 0.8986, 0.0391, 0.7312], ["Ti", 0.164, 0.7025, 0.7705], ["Ti", 0.1307, 0.4223, 0.702], ["O", 0.1632, 0.3034, 0.6781], ["O", 0.2455, 0.8333, 0.7407], ["O", 0.6326, 0.8208, 0.9577], ["Ti", 0.8478, 0.6769, 0.76], ["O", 0.3429, 0.6377, 0.9611], ["Ti", 0.9187, 0.6053, 0.8835], ["Nb", 0.4337, 0.3363, 0.8513], ["O", 0.2111, 0.5707, 0.6757], ["O", 0.4955, 0.3472, 0.724], ["Ti", 0.8472, 0.8566, 0.7028], ["O", 0.4437, 0.5379, 0.7917], ["Ti", 0.1847, 0.496, 0.9369], ["O", 0.1095, 0.6965, 0.8608], ["O", 0.027, 0.3462, 0.9134], ["O", 0.3884, 0.9362, 0.8518], ["Ti", 0.6017, 0.6549, 0.8155], ["Ti", 0.7165, 0.2737, 0.8634], ["Ti", 0.4862, 0.8061, 0.9379], ["O", 0.6776, 0.8381, 0.6839], ["Ti", 0.7898, 0.1201, 0.7175], ["O", 0.5486, 0.2546, 0.8537], ["Nb", 0.5479, 0.9178, 0.8557], ["O", 0.3597, 0.1939, 0.6782], ["O", 0.1505, 0.0925, 0.9283], ["O", 0.2774, 0.4384, 0.725], ["O", 0.5159, 0.076, 0.679], ["O", 0.8644, 0.1845, 0.9562], ["O", 0.6886, 0.1017, 0.8473], ["O", 0.5509, 0.8885, 0.8961], ["O", 0.1687, 0.5376, 0.7914], ["O", 0.3814, 0.678, 0.7483], ["Nb", 0.2885, 0.4955, 0.7694], ["O", 0.341, 0.2407, 0.8158], ["O", 0.4149, 0.7941, 0.6923], ["O", 0.7643, 0.6105, 0.8979], ["O", 0.7343, 0.2543, 0.9027], ["O", 0.9534, 0.9918, 0.9598], ["O", 0.0626, 0.1904, 0.8374], ["O", 0.2666, 0.4162, 0.9071], ["O", 0.7871, 0.5246, 0.7316], ["O", 0.041, 0.4879, 0.9608], ["O", 0.3268, 0.4398, 0.8541], ["O", 0.8389, 0.4565, 0.8554], ["Ti", 0.1907, 0.6234, 0.8348], ["Ti", 0.6367, 0.5361, 0.7049], ["O", 0.2033, 0.1555, 0.728], ["O", 0.9837, 0.6587, 0.7769], ["O", 0.5303, 0.6448, 0.9051], ["Ti", 0.6033, 0.5375, 0.9195], ["Nb", 0.121, 0.3016, 0.874], ["Nb", 0.3377, 0.1746, 0.9179], ["O", 0.5858, 0.5247, 0.8422], ["O", 0.1544, 0.296, 0.7719], ["O", 0.9763, 0.9604, 0.6772], ["O", 0.3942, 0.1891, 0.9581], ["Ti", 0.3245, 0.2998, 0.7046], ["O", 0.628, 0.9584, 0.733], ["O", 0.4829, 0.4915, 0.6796], ["O", 0.1442, 0.9559, 0.8436], ["Ti", 0.0112, 0.1687, 0.9362], ["O", 0.961, 0.306, 0.7253], ["O", 0.0729, 0.0262, 0.7876], ["O", 0.7117, 0.2477, 0.7236], ["O", 0.0905, 0.5666, 0.7281], ["O", 0.1604, 0.8029, 0.6786]]}, "structure_after_r2scan": {"lattice_angstrom": [[9.567, 5.524, 0.0], [-9.567, 5.524, 0.0], [0.0, 0.0, 43.943]], "sites_fractional": [["Ga", 0.9965, 0.4983, 0.6379], ["Ga", 0.1641, 0.8311, 0.6381], ["Ga", 0.9982, 0.9979, 0.6366], ["Ga", 0.166, 0.3293, 0.636], ["Ga", 0.3228, 0.6595, 0.6397], ["Ga", 0.3348, 0.1668, 0.637], ["Ga", 0.4979, 0.5001, 0.6374], ["Ga", 0.6655, 0.8348, 0.6414], ["Ga", 0.4995, 0.0054, 0.6406], ["Ga", 0.667, 0.3377, 0.636], ["Ga", 0.8305, 0.669, 0.6384], ["Ga", 0.8312, 0.1644, 0.6376], ["N", 0.1619, 0.664, 0.6231], ["N", 0.3318, 0.9984, 0.6241], ["N", 0.1662, 0.1631, 0.623], ["N", 0.3315, 0.4997, 0.6235], ["N", 0.4951, 0.8326, 0.6274], ["N", 0.4992, 0.3351, 0.6223], ["N", 0.6634, 0.6692, 0.624], ["N", 0.8298, 0.9972, 0.6235], ["N", 0.667, 0.1693, 0.6235], ["N", 0.834, 0.5046, 0.6234], ["N", 0.9985, 0.8308, 0.6234], ["N", 0.9989, 0.3318, 0.6238], ["Ga", 0.1662, 0.6664, 0.5793], ["Ga", 0.3334, 0.9995, 0.5797], ["Ga", 0.1667, 0.1659, 0.5788], ["Ga", 0.3336, 0.5007, 0.5792], ["Ga", 0.4997, 0.8334, 0.581], ["Ga", 0.4999, 0.3339, 0.5787], ["Ga", 0.6664, 0.6676, 0.5797], ["Ga", 0.8322, 0.999, 0.5794], ["Ga", 0.6665, 0.1667, 0.5793], ["Ga", 0.8339, 0.5014, 0.5792], ["Ga", 0.9999, 0.8324, 0.5793], ["Ga", 0.9995, 0.3331, 0.5793], ["N", 0.0, 0.5, 0.5648], ["N", 0.1667, 0.8333, 0.5648], ["N", 0.0, 0.0, 0.5648], ["N", 0.1667, 0.3333, 0.5648], ["N", 0.3333, 0.6667, 0.5648], ["N", 0.3333, 0.1667, 0.5648], ["N", 0.5, 0.5, 0.5648], ["N", 0.6667, 0.8333, 0.5648], ["N", 0.5, 0.0, 0.5648], ["N", 0.6667, 0.3333, 0.5648], ["N", 0.8333, 0.6667, 0.5648], ["N", 0.8333, 0.1667, 0.5648], ["Ga", 0.0, 0.5, 0.5203], ["Ga", 0.1667, 0.8333, 0.5203], ["Ga", 0.0, 0.0, 0.5203], ["Ga", 0.1667, 0.3333, 0.5203], ["Ga", 0.3333, 0.6667, 0.5203], ["Ga", 0.3333, 0.1667, 0.5203], ["Ga", 0.5, 0.5, 0.5203], ["Ga", 0.6667, 0.8333, 0.5203], ["Ga", 0.5, 0.0, 0.5203], ["Ga", 0.6667, 0.3333, 0.5203], ["Ga", 0.8333, 0.6667, 0.5203], ["Ga", 0.8333, 0.1667, 0.5203], ["N", 0.1667, 0.6667, 0.5057], ["N", 0.3333, 1.0, 0.5057], ["N", 0.1667, 0.1667, 0.5057], ["N", 0.3333, 0.5, 0.5057], ["N", 0.5, 0.8333, 0.5057], ["N", 0.5, 0.3333, 0.5057], ["N", 0.6667, 0.6667, 0.5057], ["N", 0.8333, 1.0, 0.5057], ["N", 0.6667, 0.1667, 0.5057], ["N", 0.8333, 0.5, 0.5057], ["N", 0.0, 0.8333, 0.5057], ["N", 1.0, 0.3333, 0.5057], ["Ga", 0.1667, 0.6667, 0.4612], ["Ga", 0.3333, 1.0, 0.4612], ["Ga", 0.1667, 0.1667, 0.4612], ["Ga", 0.3333, 0.5, 0.4612], ["Ga", 0.5, 0.8333, 0.4612], ["Ga", 0.5, 0.3333, 0.4612], ["Ga", 0.6667, 0.6667, 0.4612], ["Ga", 0.8333, 1.0, 0.4612], ["Ga", 0.6667, 0.1667, 0.4612], ["Ga", 0.8333, 0.5, 0.4612], ["Ga", 0.0, 0.8333, 0.4612], ["Ga", 1.0, 0.3333, 0.4612], ["N", 0.0, 0.5, 0.4466], ["N", 0.1667, 0.8333, 0.4466], ["N", 0.0, 0.0, 0.4466], ["N", 0.1667, 0.3333, 0.4466], ["N", 0.3333, 0.6667, 0.4466], ["N", 0.3333, 0.1667, 0.4466], ["N", 0.5, 0.5, 0.4466], ["N", 0.6667, 0.8333, 0.4466], ["N", 0.5, 0.0, 0.4466], ["N", 0.6667, 0.3333, 0.4466], ["N", 0.8333, 0.6667, 0.4466], ["N", 0.8333, 0.1667, 0.4466], ["Ga", 0.0, 0.5, 0.4021], ["Ga", 0.1667, 0.8333, 0.4021], ["Ga", 0.0, 0.0, 0.4021], ["Ga", 0.1667, 0.3333, 0.4021], ["Ga", 0.3333, 0.6667, 0.4021], ["Ga", 0.3333, 0.1667, 0.4021], ["Ga", 0.5, 0.5, 0.4021], ["Ga", 0.6667, 0.8333, 0.4021], ["Ga", 0.5, 0.0, 0.4021], ["Ga", 0.6667, 0.3333, 0.4021], ["Ga", 0.8333, 0.6667, 0.4021], ["Ga", 0.8333, 0.1667, 0.4021], ["N", 0.1667, 0.6667, 0.3875], ["N", 0.3333, 1.0, 0.3875], ["N", 0.1667, 0.1667, 0.3875], ["N", 0.3333, 0.5, 0.3875], ["N", 0.5, 0.8333, 0.3875], ["N", 0.5, 0.3333, 0.3875], ["N", 0.6667, 0.6667, 0.3875], ["N", 0.8333, 1.0, 0.3875], ["N", 0.6667, 0.1667, 0.3875], ["N", 0.8333, 0.5, 0.3875], ["N", 0.0, 0.8333, 0.3875], ["N", 1.0, 0.3333, 0.3875], ["H", 0.3333, 1.0, 0.3643], ["H", 0.1667, 0.1667, 0.3643], ["H", 0.3333, 0.5, 0.3643], ["H", 0.5, 0.8333, 0.3643], ["H", 0.6667, 0.6667, 0.3643], ["H", 0.6667, 0.1667, 0.3643], ["H", 0.8333, 0.5, 0.3643], ["H", 0.0, 0.8333, 0.3643], ["H", 1.0, 0.3333, 0.3643], ["Ga", 0.0038, 0.5005, 0.0013], ["Ga", 0.1689, 0.8376, 0.002], ["Ga", 0.9941, 0.9999, 0.0023], ["Ga", 0.167, 0.3315, 0.0012], ["Ga", 0.3357, 0.6638, 0.0024], ["Ga", 0.3408, 0.1693, 0.9996], ["Ga", 0.5071, 0.502, 0.9992], ["Ga", 0.6648, 0.833, 0.9991], ["Ga", 0.497, 0.9931, 0.9988], ["Ga", 0.6714, 0.3356, 0.9992], ["Ga", 0.8356, 0.6702, 0.9998], ["Ga", 0.8339, 0.1679, 0.9993], ["N", 0.1697, 0.67, 0.0148], ["N", 0.3372, 0.0024, 0.0147], ["N", 0.1692, 0.1642, 0.0139], ["N", 0.3368, 0.4955, 0.0149], ["N", 0.5, 0.8313, 0.0158], ["N", 0.506, 0.3356, 0.0145], ["N", 0.6703, 0.6703, 0.0145], ["N", 0.8283, 0.0006, 0.0151], ["N", 0.6645, 0.1633, 0.0131], ["N", 0.8379, 0.5048, 0.0144], ["N", 0.0008, 0.8361, 0.0157], ["N", 0.0002, 0.3316, 0.0157], ["Ga", 0.167, 0.6672, 0.0593], ["Ga", 0.3347, 0.0008, 0.059], ["Ga", 0.1676, 0.1664, 0.0588], ["Ga", 0.3343, 0.4991, 0.0592], ["Ga", 0.5007, 0.8338, 0.0593], ["Ga", 0.5012, 0.334, 0.0587], ["Ga", 0.6672, 0.6676, 0.0587], ["Ga", 0.8316, 1.0, 0.0592], ["Ga", 0.6661, 0.1658, 0.0581], ["Ga", 0.8337, 0.501, 0.0588], ["Ga", 0.9995, 0.8332, 0.0595], ["Ga", 0.9996, 0.3326, 0.0594], ["N", 0.0, 0.5, 0.0737], ["N", 0.1667, 0.8333, 0.0737], ["N", 0.0, 0.0, 0.0737], ["N", 0.1667, 0.3333, 0.0737], ["N", 0.3333, 0.6667, 0.0737], ["N", 0.3333, 0.1667, 0.0737], ["N", 0.5, 0.5, 0.0737], ["N", 0.6667, 0.8333, 0.0737], ["N", 0.5, 0.0, 0.0737], ["N", 0.6667, 0.3333, 0.0737], ["N", 0.8333, 0.6667, 0.0737], ["N", 0.8333, 0.1667, 0.0737], ["Ga", 0.0, 0.5, 0.1182], ["Ga", 0.1667, 0.8333, 0.1182], ["Ga", 0.0, 0.0, 0.1182], ["Ga", 0.1667, 0.3333, 0.1182], ["Ga", 0.3333, 0.6667, 0.1182], ["Ga", 0.3333, 0.1667, 0.1182], ["Ga", 0.5, 0.5, 0.1182], ["Ga", 0.6667, 0.8333, 0.1182], ["Ga", 0.5, 0.0, 0.1182], ["Ga", 0.6667, 0.3333, 0.1182], ["Ga", 0.8333, 0.6667, 0.1182], ["Ga", 0.8333, 0.1667, 0.1182], ["N", 0.1667, 0.6667, 0.1328], ["N", 0.3333, 1.0, 0.1328], ["N", 0.1667, 0.1667, 0.1328], ["N", 0.3333, 0.5, 0.1328], ["N", 0.5, 0.8333, 0.1328], ["N", 0.5, 0.3333, 0.1328], ["N", 0.6667, 0.6667, 0.1328], ["N", 0.8333, 1.0, 0.1328], ["N", 0.6667, 0.1667, 0.1328], ["N", 0.8333, 0.5, 0.1328], ["N", 0.0, 0.8333, 0.1328], ["N", 1.0, 0.3333, 0.1328], ["Ga", 0.1667, 0.6667, 0.1773], ["Ga", 0.3333, 1.0, 0.1773], ["Ga", 0.1667, 0.1667, 0.1773], ["Ga", 0.3333, 0.5, 0.1773], ["Ga", 0.5, 0.8333, 0.1773], ["Ga", 0.5, 0.3333, 0.1773], ["Ga", 0.6667, 0.6667, 0.1773], ["Ga", 0.8333, 1.0, 0.1773], ["Ga", 0.6667, 0.1667, 0.1773], ["Ga", 0.8333, 0.5, 0.1773], ["Ga", 0.0, 0.8333, 0.1773], ["Ga", 1.0, 0.3333, 0.1773], ["N", 0.0, 0.5, 0.1919], ["N", 0.1667, 0.8333, 0.1919], ["N", 0.0, 0.0, 0.1919], ["N", 0.1667, 0.3333, 0.1919], ["N", 0.3333, 0.6667, 0.1919], ["N", 0.3333, 0.1667, 0.1919], ["N", 0.5, 0.5, 0.1919], ["N", 0.6667, 0.8333, 0.1919], ["N", 0.5, 0.0, 0.1919], ["N", 0.6667, 0.3333, 0.1919], ["N", 0.8333, 0.6667, 0.1919], ["N", 0.8333, 0.1667, 0.1919], ["Ga", 0.0, 0.5, 0.2364], ["Ga", 0.1667, 0.8333, 0.2364], ["Ga", 0.0, 0.0, 0.2364], ["Ga", 0.1667, 0.3333, 0.2364], ["Ga", 0.3333, 0.6667, 0.2364], ["Ga", 0.3333, 0.1667, 0.2364], ["Ga", 0.5, 0.5, 0.2364], ["Ga", 0.6667, 0.8333, 0.2364], ["Ga", 0.5, 0.0, 0.2364], ["Ga", 0.6667, 0.3333, 0.2364], ["Ga", 0.8333, 0.6667, 0.2364], ["Ga", 0.8333, 0.1667, 0.2364], ["N", 0.1667, 0.6667, 0.251], ["N", 0.3333, 1.0, 0.251], ["N", 0.1667, 0.1667, 0.251], ["N", 0.3333, 0.5, 0.251], ["N", 0.5, 0.8333, 0.251], ["N", 0.5, 0.3333, 0.251], ["N", 0.6667, 0.6667, 0.251], ["N", 0.8333, 1.0, 0.251], ["N", 0.6667, 0.1667, 0.251], ["N", 0.8333, 0.5, 0.251], ["N", 0.0, 0.8333, 0.251], ["N", 1.0, 0.3333, 0.251], ["H", 0.3333, 1.0, 0.2742], ["H", 0.1667, 0.1667, 0.2742], ["H", 0.3333, 0.5, 0.2742], ["H", 0.5, 0.8333, 0.2742], ["H", 0.6667, 0.6667, 0.2742], ["H", 0.6667, 0.1667, 0.2742], ["H", 0.8333, 0.5, 0.2742], ["H", 0.0, 0.8333, 0.2742], ["H", 1.0, 0.3333, 0.2742], ["O", 0.2102, 0.7706, 0.8076], ["O", 0.1562, 0.3207, 0.9591], ["Ti", 0.5567, 0.228, 0.7013], ["Ti", 0.5453, 0.7957, 0.7198], ["O", 0.2541, 0.2086, 0.8748], ["Ti", 0.1527, 0.1072, 0.8237], ["O", 0.5551, 0.5102, 0.959], ["O", 0.3195, 0.0152, 0.9026], ["O", 0.6661, 0.377, 0.6776], ["O", 0.0956, 0.4449, 0.8548], ["O", 0.8158, 0.1363, 0.6788], ["O", 0.1569, 0.8694, 0.9606], ["O", 0.7427, 0.698, 0.7912], ["O", 0.9404, 0.8283, 0.7358], ["Ti", 0.8901, 0.4358, 0.7174], ["O", 0.66, 0.679, 0.7286], ["O", 0.9517, 0.4509, 0.6793], ["O", 0.982, 0.1291, 0.8958], ["O", 0.3527, 0.6911, 0.8495], ["O", 0.0332, 0.8153, 0.8995], ["Ti", 0.2399, 0.7475, 0.7063], ["Nb", 0.0158, 0.8678, 0.9393], ["O", 0.4624, 0.9339, 0.9585], ["Ti", 0.076, 0.129, 0.7549], ["Ti", 0.3639, 0.585, 0.8841], ["O", 0.4811, 0.3614, 0.9024], ["O", 0.8695, 0.7154, 0.9584], ["O", 0.8028, 0.6768, 0.6802], ["Ti", 0.207, 0.8898, 0.8703], ["O", 0.6065, 0.8076, 0.833], ["Ti", 0.8519, 0.3455, 0.9344], ["O", 0.7303, 0.3503, 0.9598], ["O", 0.2729, 0.6505, 0.909], ["O", 0.9325, 0.5217, 0.914], ["O", 0.9104, 0.0493, 0.731], ["Ti", 0.1496, 0.7012, 0.7713], ["Ti", 0.1347, 0.429, 0.7016], ["O", 0.1684, 0.3102, 0.6781], ["O", 0.2471, 0.8328, 0.7424], ["O", 0.6271, 0.82, 0.9579], ["Ti", 0.8382, 0.6788, 0.7591], ["O", 0.3377, 0.6375, 0.961], ["Ti", 0.9086, 0.6017, 0.8834], ["Nb", 0.4308, 0.3367, 0.8522], ["O", 0.2294, 0.5855, 0.6774], ["O", 0.5035, 0.3539, 0.7238], ["Ti", 0.8562, 0.8592, 0.7027], ["O", 0.4406, 0.5329, 0.7934], ["Ti", 0.1792, 0.497, 0.9365], ["O", 0.1002, 0.6935, 0.8619], ["O", 0.0221, 0.346, 0.9135], ["O", 0.3774, 0.9341, 0.8522], ["Ti", 0.5996, 0.653, 0.8165], ["Ti", 0.7105, 0.2696, 0.8639], ["Ti", 0.4806, 0.8058, 0.9382], ["O", 0.6832, 0.8398, 0.6841], ["Ti", 0.7994, 0.1272, 0.718], ["O", 0.5399, 0.2497, 0.8565], ["Nb", 0.5364, 0.9146, 0.8556], ["O", 0.3644, 0.1994, 0.6782], ["O", 0.1421, 0.0899, 0.9282], ["O", 0.2778, 0.4396, 0.7252], ["O", 0.5218, 0.0818, 0.6792], ["O", 0.8609, 0.1853, 0.9568], ["O", 0.6777, 0.0972, 0.847], ["O", 0.5402, 0.8873, 0.8961], ["O", 0.1737, 0.547, 0.7906], ["O", 0.4032, 0.6799, 0.748], ["Nb", 0.2933, 0.5015, 0.7694], ["O", 0.3381, 0.2386, 0.8169], ["O", 0.4256, 0.8131, 0.6948], ["O", 0.757, 0.609, 0.8985], ["O", 0.7288, 0.2465, 0.903], ["O", 0.949, 0.9909, 0.9604], ["O", 0.06, 0.1918, 0.8373], ["O", 0.2614, 0.4186, 0.9073], ["O", 0.7905, 0.5268, 0.7305], ["O", 0.0347, 0.487, 0.9607], ["O", 0.3259, 0.443, 0.8546], ["O", 0.8308, 0.4523, 0.8554], ["Ti", 0.1795, 0.6219, 0.835], ["Ti", 0.6449, 0.5398, 0.7043], ["O", 0.2159, 0.1626, 0.7291], ["O", 0.9662, 0.6483, 0.7766], ["O", 0.5237, 0.6455, 0.9051], ["Ti", 0.5949, 0.537, 0.9197], ["Nb", 0.1159, 0.3007, 0.8741], ["Nb", 0.33, 0.1728, 0.9183], ["O", 0.5864, 0.5228, 0.8429], ["O", 0.1583, 0.3022, 0.7726], ["O", 0.9862, 0.9682, 0.6776], ["O", 0.3847, 0.188, 0.9585], ["Ti", 0.3303, 0.3055, 0.705], ["O", 0.6408, 0.9666, 0.7345], ["O", 0.4895, 0.4983, 0.6798], ["O", 0.1329, 0.9564, 0.8447], ["Ti", 0.0061, 0.1682, 0.9365], ["O", 0.9664, 0.3138, 0.7265], ["O", 0.073, 0.0283, 0.7871], ["O", 0.7183, 0.2537, 0.7237], ["O", 0.0958, 0.5722, 0.7284], ["O", 0.1669, 0.8103, 0.6794]]}, "definitions": "The barrier for holes is the channel's valence edge less the insulator's, and that for electrons is the insulator's conduction edge less the channel's. By our own rule, the glass's valence edge passes over one filled level for every 20 anions, which in oxides usually puts it 0.2 to 0.7 eV under the highest, and with nitrogen can put it further. Its conduction edge passes over up to as many empty levels that are spread over fewer than ten atoms.", "run_times": ["r²SCAN and HSE06 on the channel's crystal (4 atoms): 11 s on 16 vCPUs (Intel Xeon).", "melt, quench and vibrations of the glass with PET-MAD, 6 runs (93 atoms): 1,350 to 1,424 s each on 4 vCPUs (AMD EPYC).", "r²SCAN relaxation of the glass in the DFT code, 6 runs (93 atoms): 85 to 488 s each on 16 vCPUs (AMD EPYC, Intel Xeon).", "levels of the glass in the DFT code, once with HSE06 and twice with dielectric-dependent PBE0, 6 runs (93 atoms): 209 to 400 s each on 16 vCPUs (AMD EPYC, Intel Xeon).", "melt and quench of the insulator on the channel with PET-MAD, 10 runs (270 atoms): 705 to 1,493 s each on 16 vCPUs (AMD EPYC, Intel Xeon).", "r²SCAN relaxation of the stack in the DFT code, 10 runs (360 atoms): 375 to 621 s each on 16 vCPUs (AMD EPYC, Intel Xeon)."]}